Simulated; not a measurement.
{"series": "The ions of MoCp(CO)ₙ(NO), in the gas", "what_changes": "the number of CO ligands, n", "about": "These values are gathered from the members' own records, and the series may have further members that aren't given here. A pair of members is compared in the methods that have both. The methods disagree on it if two put it in opposite orders, each by more than any stated margin, and it's otherwise too close to tell if one is within that margin. Signs are counted likewise. A percentage is null where the mean size is within the margin. Agreement between methods doesn't show that they're right.", "quantities": [{"quantity": "the vertical ionisation energy, in eV", "methods_and_checks": ["Single points in PySCF, in a triple-zeta basis with diffuse functions (quadruple zeta for CCSD(T)), on ωB97X-D3(BJ) structures, with a shared spin–orbit shift and, unless the value is vertical, zero-point energy. A member may never have been made. The check that follows covers only the members that are marked as within it. On 24 measured vertical ionisation energies of transition metals' compounds (d⁰ and d¹⁰ halides and oxides, metallocenes and two carbonyls), ωB97M-V is off by a mean of 0.22 eV (2.3%), which passes the limit of 5% that was set beforehand, as do its trends."], "members": [{"member": "MoCp(NO)", "note": "The methods disagree on the spin of MoCp(NO): the singlet is lower in B2GP-PLYP-D3(BJ), by up to 0.89 eV. The relaxed MoCp(NO) is taken as the triplet in every method. In ωB97M-V, MoCp(NO)⁺ at the neutral's structure is a mixture of spins (⟨S²⟩ is 1.41, against 0.75 for a pure doublet), and no energy is corrected for that. Its own record has more doubts.", "ωB97M-V": 6.62, "PBE0-D3(BJ)": 6.63, "r²SCAN-D4": 6.61, "B2GP-PLYP-D3(BJ)": 6.58, "CCSD(T)": 6.74}, {"member": "MoCp(CO)(NO)", "note": "The double hybrid lies 0.89 eV outside the other functionals' range for this value. Either side may be wrong, as where one determinant describes a species badly. In the reference determinant of B2GP-PLYP-D3(BJ), MoCp(CO)(NO)⁺ at the neutral's structure is a mixture of spins (⟨S²⟩ is 1.54, against 0.75 for a pure doublet), which makes B2GP-PLYP-D3(BJ) less sure.", "ωB97M-V": 7.19, "PBE0-D3(BJ)": 7.19, "r²SCAN-D4": 7.18, "B2GP-PLYP-D3(BJ)": 8.08}, {"member": "MoCp(CO)2(NO)", "note": "The double hybrid lies 0.67 eV outside the other functionals' range for this value. Either side may be wrong, as where one determinant describes a species badly. In the reference determinant of B2GP-PLYP-D3(BJ), MoCp(CO)2(NO)⁺ at the neutral's structure is a mixture of spins (⟨S²⟩ is 1.22, against 0.75 for a pure doublet), which makes B2GP-PLYP-D3(BJ) less sure.", "ωB97M-V": 7.74, "PBE0-D3(BJ)": 7.83, "r²SCAN-D4": 7.85, "B2GP-PLYP-D3(BJ)": 8.52}], "agreement": {"margin": 0.05, "all methods": {"on_each_member's_sign": {"agree": 3, "disagree": 0}, "on_each_pair's_order": {"agree": 3, "disagree": 0}}, "PBE0-D3(BJ) against ωB97M-V": {"on_each_member's_sign": {"agree": 3, "disagree": 0}, "on_each_pair's_order": {"agree": 3, "disagree": 0}, "mean_difference": 0.0333, "mean_absolute_difference_as_percent_of_the_mean_size": 0.5, "mean_absolute_difference_in_changes_between_members_as_percent_of_their_mean_size": 8.0}, "r²SCAN-D4 against ωB97M-V": {"on_each_member's_sign": {"agree": 3, "disagree": 0}, "on_each_pair's_order": {"agree": 3, "disagree": 0}, "mean_difference": 0.03, "mean_absolute_difference_as_percent_of_the_mean_size": 0.6, "mean_absolute_difference_in_changes_between_members_as_percent_of_their_mean_size": 10.7}, "B2GP-PLYP-D3(BJ) against ωB97M-V": {"on_each_member's_sign": {"agree": 3, "disagree": 0}, "on_each_pair's_order": {"agree": 3, "disagree": 0}, "mean_difference": 0.543, "mean_absolute_difference_as_percent_of_the_mean_size": 7.9, "mean_absolute_difference_in_changes_between_members_as_percent_of_their_mean_size": 83.0}}}, {"quantity": "the adiabatic ionisation energy, in eV", "methods_and_checks": ["Single points in PySCF, in a triple-zeta basis with diffuse functions (quadruple zeta for CCSD(T)), on ωB97X-D3(BJ) structures, with a shared spin–orbit shift and, unless the value is vertical, zero-point energy. A member may never have been made. Each ion has the lowest form that any start reached. Other isomers weren't searched for, and may lie lower. The check that follows covers only the members that are marked as within it. On 23 measured adiabatic ionisation energies of transition metals' compounds (small oxides, carbonyls, Cp compounds and three monofluorides), ωB97M-V is off by a mean of 0.22 eV (2.9%), which passes the limit of 5% that was set beforehand, as do its trends."], "members": [{"member": "MoCp(NO)", "note": "The methods disagree on the spin of MoCp(NO): the singlet is lower in B2GP-PLYP-D3(BJ), by up to 0.89 eV. The relaxed MoCp(NO) is taken as the triplet in every method. In ωB97M-V, MoCp(NO) is a mixture of spins (⟨S²⟩ is 2.17, against 2.00 for a pure triplet), and no energy is corrected for that. Its own record has more doubts.", "ωB97M-V": 6.42, "PBE0-D3(BJ)": 6.41, "r²SCAN-D4": 6.4, "B2GP-PLYP-D3(BJ)": 6.39, "CCSD(T)": 6.48}, {"member": "MoCp(CO)(NO)", "note": "The double hybrid lies 0.87 eV outside the other functionals' range for this value. Either side may be wrong, as where one determinant describes a species badly. In the reference determinant of B2GP-PLYP-D3(BJ), MoCp(CO)(NO)⁺ is a mixture of spins (⟨S²⟩ is 1.54, against 0.75 for a pure doublet), which makes B2GP-PLYP-D3(BJ) less sure.", "ωB97M-V": 6.91, "PBE0-D3(BJ)": 6.99, "r²SCAN-D4": 7.03, "B2GP-PLYP-D3(BJ)": 7.91}, {"member": "MoCp(CO)2(NO)", "note": "The double hybrid lies 0.68 eV outside the other functionals' range for this value. Either side may be wrong, as where one determinant describes a species badly. In the reference determinant of B2GP-PLYP-D3(BJ), MoCp(CO)2(NO)⁺ is a mixture of spins (⟨S²⟩ is 1.31, against 0.75 for a pure doublet), which makes B2GP-PLYP-D3(BJ) less sure.", "ωB97M-V": 7.39, "PBE0-D3(BJ)": 7.59, "r²SCAN-D4": 7.68, "B2GP-PLYP-D3(BJ)": 8.36}], "agreement": {"margin": 0.05, "all methods": {"on_each_member's_sign": {"agree": 3, "disagree": 0}, "on_each_pair's_order": {"agree": 3, "disagree": 0}}, "PBE0-D3(BJ) against ωB97M-V": {"on_each_member's_sign": {"agree": 3, "disagree": 0}, "on_each_pair's_order": {"agree": 3, "disagree": 0}, "mean_difference": 0.09, "mean_absolute_difference_as_percent_of_the_mean_size": 1.4, "mean_absolute_difference_in_changes_between_members_as_percent_of_their_mean_size": 21.6}, "r²SCAN-D4 against ωB97M-V": {"on_each_member's_sign": {"agree": 3, "disagree": 0}, "on_each_pair's_order": {"agree": 3, "disagree": 0}, "mean_difference": 0.13, "mean_absolute_difference_as_percent_of_the_mean_size": 2.1, "mean_absolute_difference_in_changes_between_members_as_percent_of_their_mean_size": 32.0}, "B2GP-PLYP-D3(BJ) against ωB97M-V": {"on_each_member's_sign": {"agree": 3, "disagree": 0}, "on_each_pair's_order": {"agree": 3, "disagree": 0}, "mean_difference": 0.647, "mean_absolute_difference_as_percent_of_the_mean_size": 9.7, "mean_absolute_difference_in_changes_between_members_as_percent_of_their_mean_size": 106.2}}}, {"quantity": "the adiabatic electron affinity, in eV", "methods_and_checks": ["Single points in PySCF, in a triple-zeta basis with diffuse functions (quadruple zeta for CCSD(T)), on ωB97X-D3(BJ) structures, with a shared spin–orbit shift and, unless the value is vertical, zero-point energy. A member may never have been made. Each ion has the lowest form that any start reached. Other isomers weren't searched for, and may lie lower. The check that follows covers only the members that are marked as within it. On 36 measured adiabatic electron affinities of transition metals' compounds (mostly oxides and carbonyls, with only two halides), ωB97M-V is off by a mean of 0.20 eV (9.8%), which passes the limit of 12% that was set beforehand, as do its trends."], "members": [{"member": "MoCp(NO)", "note": "The methods disagree on the spin of MoCp(NO): the singlet is lower in B2GP-PLYP-D3(BJ), by up to 0.89 eV. The relaxed MoCp(NO) is taken as the triplet in every method. In ωB97M-V, MoCp(NO) is a mixture of spins (⟨S²⟩ is 2.17, against 2.00 for a pure triplet), and no energy is corrected for that. Its own record has more doubts.", "ωB97M-V": 1.32, "PBE0-D3(BJ)": 1.29, "r²SCAN-D4": 1.35, "B2GP-PLYP-D3(BJ)": 1.45, "CCSD(T)": 1.46}, {"member": "MoCp(CO)(NO)", "note": "In the reference determinant of B2GP-PLYP-D3(BJ), MoCp(CO)(NO)⁻ is a mixture of spins (⟨S²⟩ is 1.13, against 0.75 for a pure doublet), which makes B2GP-PLYP-D3(BJ) less sure.", "ωB97M-V": 1.53, "PBE0-D3(BJ)": 1.56, "r²SCAN-D4": 1.56, "B2GP-PLYP-D3(BJ)": 1.04}, {"member": "MoCp(CO)2(NO)", "note": "In the reference determinant of B2GP-PLYP-D3(BJ), MoCp(CO)2(NO)⁻ is a mixture of spins (⟨S²⟩ is 1.10, against 0.75 for a pure doublet), which makes B2GP-PLYP-D3(BJ) less sure.", "ωB97M-V": 0.85, "PBE0-D3(BJ)": 0.92, "r²SCAN-D4": 0.97, "B2GP-PLYP-D3(BJ)": 0.26}], "agreement": {"margin": 0.05, "all methods": {"on_each_member's_sign": {"agree": 3, "disagree": 0}, "on_each_pair's_order": {"agree": 2, "disagree": 1}}, "PBE0-D3(BJ) against ωB97M-V": {"on_each_member's_sign": {"agree": 3, "disagree": 0}, "on_each_pair's_order": {"agree": 3, "disagree": 0}, "mean_difference": 0.0233, "mean_absolute_difference_as_percent_of_the_mean_size": 3.5, "mean_absolute_difference_in_changes_between_members_as_percent_of_their_mean_size": 14.7}, "r²SCAN-D4 against ωB97M-V": {"on_each_member's_sign": {"agree": 3, "disagree": 0}, "on_each_pair's_order": {"agree": 3, "disagree": 0}, "mean_difference": 0.06, "mean_absolute_difference_as_percent_of_the_mean_size": 4.9, "mean_absolute_difference_in_changes_between_members_as_percent_of_their_mean_size": 13.2}, "B2GP-PLYP-D3(BJ) against ωB97M-V": {"on_each_member's_sign": {"agree": 3, "disagree": 0}, "on_each_pair's_order": {"agree": 2, "disagree": 1}, "mean_difference": -0.317, "mean_absolute_difference_as_percent_of_the_mean_size": 32.7, "mean_absolute_difference_in_changes_between_members_as_percent_of_their_mean_size": 105.9}}}, {"quantity": "the peak of the total cross section for ionisation by electrons, in Å²", "methods_and_checks": ["The binary-encounter-Bethe (BEB) model, on PySCF's Hartree–Fock orbitals with its threshold moved to DFT's ionisation energy, or on G₀W₀'s levels from ωB97X-D3(BJ). Both have core potentials beyond Ne. On 1 measured peak cross section of a transition metal's compound, BEB on Hartree–Fock's levels is off by 0.30 Å² (2.0%), but that is too few to judge."], "members": [{"member": "MoCp(NO)", "note": "The methods disagree on the spin of MoCp(NO): the singlet is lower in B2GP-PLYP-D3(BJ), by up to 0.89 eV. The relaxed MoCp(NO) is taken as the triplet in every method. In ωB97M-V, MoCp(NO) is a mixture of spins (⟨S²⟩ is 2.17, against 2.00 for a pure triplet), and no energy is corrected for that.", "BEB on Hartree–Fock's levels": 18.1, "BEB on G₀W₀'s levels": 22.2}, {"member": "MoCp(CO)(NO)", "BEB on Hartree–Fock's levels": 21.2, "BEB on G₀W₀'s levels": 24.5}, {"member": "MoCp(CO)2(NO)", "BEB on Hartree–Fock's levels": 22.9, "BEB on G₀W₀'s levels": 26.7}], "agreement": {"BEB on G₀W₀'s levels against BEB on Hartree–Fock's levels": {"on_each_member's_sign": {"agree": 3, "disagree": 0}, "on_each_pair's_order": {"agree": 3, "disagree": 0}, "mean_difference": 3.73, "mean_absolute_difference_as_percent_of_the_mean_size": 18.0, "mean_absolute_difference_in_changes_between_members_as_percent_of_their_mean_size": 16.7}}}, {"quantity": "the mean static electronic polarisability, in Å³", "methods_and_checks": ["ωB97M-V without its VV10 term, in PySCF, with all electrons in x2c-TZVPPall and diffuse functions. The polarisability is the electronic part alone, from the dipole in small static fields. The check that follows covers only the members that are marked as within it. On 16 measured polarisabilities (of hydrides, halides, three metallocenes and OsO4), ωB97M-V is off by a mean of 0.31 Å³ (3.6%), which passes the limit of 6% that was set beforehand, as do its trends."], "members": [{"member": "MoCp(NO)", "note": "The methods disagree on the spin of MoCp(NO): the singlet is lower in B2GP-PLYP-D3(BJ), by up to 0.89 eV. The relaxed MoCp(NO) is taken as the triplet in every method. In ωB97M-V, MoCp(NO) is a mixture of spins (⟨S²⟩ is 2.17, against 2.00 for a pure triplet), and no energy is corrected for that.", "ωB97M-V": 16.9}, {"member": "MoCp(CO)(NO)", "ωB97M-V": 18.5}, {"member": "MoCp(CO)2(NO)", "ωB97M-V": 20.5}]}]}